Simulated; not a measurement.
{"material": "P6₃/mmc Ru(0001) on Pbcn Mo₂C(010)", "family": "joints between two conductors", "design": {"substrate": "Mo2C", "film": "Ru", "fit": 1}, "method": "One abrupt interface between two stoichiometric slabs in vacuum, at 0 K, with the film strained to the substrate. Indices are on the axes of each space group's standard setting. Each crystal was relaxed beforehand in r²SCAN+rVV10 in VASP. The learned potential PET-MAD ranked its faces and endings, and with D3 chose the arrangement, and but for magnetic metals and some other magnets set the film's thinning and inner displacements and each slab's far face, which DFT holds as they are. r²SCAN+rVV10 in our DFT code (PAW, 480 eV, dipole correction) relaxed up to 6 Å on each side of the interface, and the same atoms of each slab alone, for up to three pairs of endings. The values are those of the pair with the highest work of separation less the cost of its two cuts, which is the potential's less what the bare slabs gain in DFT.", "check_against_measurements": {"summary": "The works were compared with published values for 30 pairs. The 6 pairs of solid elements, whose values rest on estimated surface energies, were 0.27 J/m² off (root mean square), but the 24 of a metal on a carbide, nitride or boride, mostly measured as liquid drops and then raised by 28% (the median by which the solid metals' calculated surface energies exceed their liquids' measured surface tensions), were 1.3 J/m² too high on average, and their differences hardly beat predicting none (1.15 against 1.26 J/m²). The work functions of 41 faces, nearly all of elements, were 0.31 eV off, and 0.11 eV too low on average. Works between other compounds, and the distance, are unchecked. About a fifth of the library was added after this comparison: most of its magnets, ordered alloys and semimetals, every crystal of over 24 atoms, and those with Pr, Nd or a noble gas.", "properties": {"work of separation": {"bar": "missed, with an error in a change of 1.18 J/m², against a bar of 0.45 and 1.44 for predicting no change", "least_change_taken_as_resolved": "1.45 J/m²"}, "contact potential": {"bar": "missed, with an error in a change of 0.41 eV, against a bar of 0.30 and 0.82 for predicting no change", "least_change_taken_as_resolved": "0.45 eV"}}}, "warnings": ["Nothing tests how far the two crystals would react in time, or whether this interface could be grown. Other faces, endings or oxygen contents can give very different values."], "substrate": {"formula": "Mo2C", "space_group": "Pbcn", "lattice_lengths_A": [4.721, 6.046, 5.207], "face": "(010)", "cells_in_the_ending": 1, "outer_planes_before_relaxing": "Mo₂C, Mo₂C at 1.5 Å", "on_the_relaxed_bare_face": "each element's outermost atom lies at a depth of 0.0 Å for C and 0.2 Å for Mo", "bare_work_function_eV": 4.41}, "film": {"formula": "Ru", "space_group": "P6_3/mmc", "lattice_lengths_A": [2.699, 2.699, 4.267], "face": "(0001)", "cells_in_the_ending": 1, "outer_planes_before_relaxing": "Ru, Ru at 2.1 Å", "note": "The lattice lengths are the unstrained crystal's, and the bare levels the strained film's.", "bare_work_function_eV": 5.15}, "fit": "4 cells of Ru(0001) on 1 of Mo₂C(010), with [1-100] along [100], in 24.6 Å² and 48 atoms; the film is strained by +1.0% and −3.5% in the plane and +0.8% along its normal", "values": {"work_of_separation_J_per_m2": 5.12, "shortest_distance_across_A": 2.07, "contact_potential_eV": 0.75}, "standard_errors": {"work_of_separation_J_per_m2": 0.09, "contact_potential_eV": 0.11, "shortest_distance_across_A": 0.03}, "definitions": {"work_of_separation_J_per_m2": "The energy to part the interface into two relaxed slabs, with the film still strained.", "shortest_distance_across_A": "The shortest distance between an atom of the substrate and one of the film.", "contact_potential_eV": "The film's work function less the substrate's, on the bare faces that join.", "standard_errors": "Rough allowances for tied endings, a field in a slab, charge in r²SCAN's bands or a semimetal's gap on the k-mesh. They aren't statistical, and leave out the method's own error."}, "search": ["the learned potential PET-MAD, with D3's dispersion, relaxed 32 placings of 2 pairs of endings, and has a work of separation of 5.01 J/m² for this one", "Mo₂C ends, before relaxing and in one cell of its face, in Mo₂C, Mo₂C at 1.5 Å", "Ru ends, before relaxing and in one cell of its face, in Ru, Ru at 2.1 Å"], "other_endings": ["in the same DFT with Mo₂C ending in another arrangement of the same planes, which ranks 0.18 J/m² behind: contact potential +0.97 eV and work of separation 4.94 J/m², with a bare work function of 4.19 eV for Mo₂C and Ru–C nearest across (its joined cell's furthest atom, of Mo, moved 0.26 Å)", "another pair of endings ties with the first, in this ranking or in the potential's alone, so its values could have come first"], "bonding": "shortest distance across 2.07 Å (Ru–C, the film's atom first); contacts within 1.17 times their covalent radii and 0.7 Å of both atoms' shortest: Ru–C 4.1 per nm² at 2.07 Å, Ru–Mo 20.3 per nm² at 2.57–3.24 Å", "structure": {"cell_A": [[4.721, 0.0, 0.0], [0.0, 5.207, 0.0], [0.0, 0.0, 38.4]], "symbols": "Mo Mo C C Mo Mo Mo Mo C C Mo Mo Mo Mo C C Mo Mo Mo Mo C C Mo Mo Ru Ru Ru Ru Ru Ru Ru Ru Ru Ru Ru Ru Ru Ru Ru Ru Ru Ru Ru Ru Ru Ru Ru Ru", "substrate_atoms": 24, "positions_from_the_learned_potential_A": [[1.39, 4.79, 7.75], [3.34, 3.02, 7.75], [2.36, 1.3, 7.53], [0.0, 3.91, 9.06], [1.21, 2.19, 9.12], [3.51, 0.41, 9.12], [3.52, 3.01, 10.58], [1.2, 4.8, 10.58], [4.72, 1.3, 10.61], [2.36, 3.9, 12.12], [3.57, 0.41, 12.12], [1.15, 2.19, 12.12], [1.16, 4.8, 13.6], [3.56, 3.01, 13.59], [2.36, 1.3, 13.6], [0.0, 3.91, 15.1], [1.21, 2.19, 15.15], [3.51, 0.41, 15.15], [3.51, 3.01, 16.54], [1.2, 4.81, 16.56], [4.72, 1.31, 16.66], [2.38, 3.9, 18.09], [3.41, 0.43, 18.09], [1.3, 2.18, 18.09], [3.27, 0.08, 30.87], [2.45, 1.38, 28.8], [3.26, 0.08, 26.64], [2.45, 1.38, 24.5], [3.27, 0.06, 22.36], [2.44, 1.39, 20.32], [3.27, 2.68, 30.87], [2.45, 3.99, 28.8], [3.26, 2.68, 26.64], [2.44, 3.99, 24.5], [3.25, 2.7, 22.37], [2.44, 3.96, 20.14], [0.91, 1.38, 30.87], [0.09, 2.68, 28.8], [0.9, 1.38, 26.64], [0.09, 2.69, 24.51], [0.87, 1.38, 22.37], [0.05, 2.69, 20.25], [0.91, 3.99, 30.87], [0.09, 0.08, 28.8], [0.9, 3.98, 26.64], [0.09, 0.08, 24.5], [0.9, 3.99, 22.34], [0.1, 0.09, 20.22]], "relaxed_positions_A": [[1.39, 4.79, 7.75], [3.34, 3.02, 7.75], [2.36, 1.3, 7.53], [0.0, 3.91, 9.06], [1.21, 2.19, 9.12], [3.51, 0.41, 9.12], [3.52, 3.01, 10.58], [1.2, 4.8, 10.58], [4.72, 1.3, 10.61], [2.36, 3.9, 12.12], [3.57, 0.41, 12.12], [1.15, 2.19, 12.12], [1.17, 4.79, 13.62], [3.55, 3.02, 13.61], [2.36, 1.3, 13.6], [0.0, 3.91, 15.11], [1.2, 2.19, 15.14], [3.52, 0.41, 15.14], [3.53, 3.01, 16.59], [1.18, 4.8, 16.61], [4.72, 1.3, 16.67], [2.37, 3.9, 18.13], [3.42, 0.41, 18.1], [1.3, 2.18, 18.09], [3.26, 0.08, 30.91], [2.44, 1.38, 28.84], [3.24, 0.08, 26.68], [2.45, 1.38, 24.51], [3.26, 0.07, 22.38], [2.44, 1.39, 20.33], [3.26, 2.68, 30.91], [2.44, 3.99, 28.84], [3.24, 2.68, 26.68], [2.44, 3.99, 24.52], [3.22, 2.69, 22.4], [2.41, 3.94, 20.2], [0.9, 1.38, 30.91], [0.07, 2.68, 28.84], [0.88, 1.38, 26.68], [0.08, 2.69, 24.52], [0.86, 1.37, 22.38], [0.06, 2.67, 20.29], [0.9, 3.99, 30.91], [0.07, 0.08, 28.84], [0.88, 3.99, 26.68], [0.08, 0.08, 24.53], [0.88, 3.98, 22.37], [0.1, 0.07, 20.24]], "largest_force_eV_per_A": 0.066}, "run_times": ["structure search with the learned potential PET-MAD and D3 (48 atoms): 143 s on 16 vCPUs (AMD EPYC).", "r²SCAN+rVV10 relaxation of a slab in our DFT code, 5 runs (24 to 48 atoms): 29 to 177 s each on 16 vCPUs (AMD EPYC, Intel Xeon).", "r²SCAN+rVV10 single point of a slab in our DFT code, 5 runs (24 to 48 atoms): 14 to 104 s each on 16 vCPUs (AMD EPYC, Intel Xeon)."]}